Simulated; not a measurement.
{"formula": "SrGeSe2", "space_group": "Pmc2_1", "property": "piezoelectric response", "method": {"name": "r²SCAN+rVV10, from the Berry phases and stresses of strained cells, the Born charges and the vibrations at Γ, at 0 K, with the response to a field in r²SCAN", "program": "dft", "known_error": "In our tests of r²SCAN on three crystals like wurtzite, d₃₃ was 2 to 20% from the measured one, and a soft crystal's coefficients, or those whose electrons' and atoms' parts largely cancel, can be much further off."}, "notes": ["The coefficients are the independent ones of one domain, in Voigt's notation, with x along a and y in the plane of a and b. e is for a held strain, and d for a free crystal. Both change sign in the inverted crystal."], "caution": "The crystal's structure or ground state is in some doubt; see the notes after the results.", "structure": {"cell": {"a": 4.204, "b": 4.282, "c": 11.469}, "sites": [["Sr", "2a", 0, 0.2165, 0], ["Ge", "2b", 0.5, 0.3665, 0.2294], ["Se", "2a", 0, 0.2639, 0.718], ["Se", "2b", 0.5, 0.2851, 0.4377]], "relaxed_in": "r²SCAN+rVV10", "starting_structure": "a calculated one from the Open Quantum Materials Database"}, "values": {"largest_longitudinal_e_C_per_m2": 0.44, "largest_longitudinal_d_pC_per_N": 6.2, "largest_shear_d_pC_per_N": 13.8, "size_of_hydrostatic_d_pC_per_N": 4.7, "largest_longitudinal_g_mV_m_per_N": 32.7, "largest_thickness_coupling_k2_percent": 0.9, "largest_shear_thickness_coupling_k2_percent": 1.5, "largest_clamped_film_e31f_C_per_m2": 0.32, "largest_harvesting_figure_GPa": 0.36, "e_C_per_m2": {"e15": -0.41, "e24": -0.16, "e31": -0.21, "e32": -0.2, "e33": -0.2}, "d_pC_per_N": {"d15": -13.8, "d24": -7.5, "d31": -1.5, "d32": -1.6, "d33": -1.6}, "elastic_constants_GPa": {"C11": 75.8, "C12": 36.3, "C13": 21.7, "C22": 71.5, "C23": 21.0, "C33": 85.2, "C44": 20.9, "C55": 29.4, "C66": 43.1}}, "ground_state": {"method": "r²SCAN+rVV10", "program": "dft", "energy_above_hull_meV_per_atom": 42, "magnetic_order": "none"}, "notes_on_the_results": {"notes": ["The longitudinal e is largest in size along (x, y, z) = (0.76, 0.00, 0.65), at −0.44 C/m². Of that, −0.19 comes from the electrons with the atoms held, and −0.25 from the atoms' shifts, to which the vibration at 75 cm⁻¹ (57% Se, 29% Sr and 14% Ge, by kinetic energy) gives −0.20.", "A plate's most nearly longitudinal thickness vibration has a coupling k² of up to 0.9%, with the plate's normal along (x, y, z) = (0.70, 0.00, 0.71). Along it, the static permittivity with the cell held is 27.2, and the stiffness against stretching is 81 GPa. A shear thickness vibration's k² is up to 1.5%, with the normal along a. Its motion is along (x, y, z) = (0.00, 0.00, 1.00), with an e of 0.41 C/m² in size and a stiffness at zero field of 29.4 GPa. The static permittivity along that normal is 40.1.", "In a film that its substrate holds in the plane, the transverse coefficient e₃₁,f, which is the charge on its faces for a stretch in the plane, is up to 0.32 C/m² in size, with the film's normal along (x, y, z) = (0.85, 0.00, 0.52). With that normal, e₃₁,f is +0.32 C/m² for a stretch along (x, y, z) = (−0.52, 0.00, 0.85), against +0.03 for one across that. Of the +0.32, −0.19 comes from the electrons with the atoms held, and +0.51 from the atoms' shifts, to which the vibration at 75 cm⁻¹ (57% Se, 29% Sr and 14% Ge, by kinetic energy) gives +0.26. The harvesting figure e₃₁,f²/ε is up to 0.36 GPa, with the normal along (x, y, z) = (0.83, 0.00, 0.56), where the film's relative permittivity is 32.4.", "In size, the largest longitudinal d is 6.2 pC/N, along (x, y, z) = (0.79, 0.00, 0.61). The largest voltage coefficient g of a plate with electrodes on its faces, which is d over the free crystal's permittivity, both along its normal, is 32.7 mV m/N, along (x, y, z) = (0.00, 0.79, 0.61). The largest shear coefficient of any cut is 13.8 pC/N in size, with the field along a, and the shear in a plane that contains the field. The hydrostatic coefficient, which is the polarisation that an equal pressure on all sides gives, is 4.7 pC/N in size. For a field along the polar axis, in whichever sense gives the larger result, the least of the three principal strain coefficients is 1.5 pC/N, so the crystal swells in every direction.", "The remaining notes are on the crystal's structure and ground state.", "At its size, the gap in r²SCAN+rVV10 is typically 20 to 40% too narrow, by our tests, and can be under half the real one."]}, "run_times": {"this_property": ["r²SCAN+rVV10 finite-difference Γ-point phonons with their ground state (8 atoms, 100 k-points): 82 s on 4 vCPUs (AMD EPYC 9R45).", "r²SCAN DFPT permittivity and Born charges with their ground state (8 atoms, 100 k-points, 864-point k-mesh for the density and further k-points of its own for the field's response): 2.6 min on 4 vCPUs (Intel Xeon 6975P-C).", "r²SCAN+rVV10 single point with Berry-phase polarisation, 7 runs (8 atoms, 484 k-points): 38 to 94 s each on 4 vCPUs, summing to 7.1 min.", "Together these used 44 vCPU-minutes."]}}